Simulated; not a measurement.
{"formula": "Y2(CN2)3", "space_group": "R-3c", "property": "point defect", "of": {"defect": "Si on N's site"}, "method": {"name": "r²SCAN supercell at one k-point, searched from several starting structures in PBEsol, corrected for its size, and set against HSE06's band edges", "program": "VASP 6.6.1, with our DFT code for the band edges and the permittivity, and pydefect 0.10.1 for the correction", "known_error": "Twenty-four acceptors' levels were 0.26 eV from measured ones on average, and mostly too deep, and localised holes were up to 0.8 eV too deep; formation energies were 0.5 eV off for Schottky and Frenkel pairs, nearly all in halides, and a like calculation of neutral oxygen vacancies was 0.8 eV off."}, "notes": ["Charges from +3 to −1 were calculated, in a supercell of 66 atoms whose images lie 10.6 Å apart. There, at one mean-value k-point, away from Γ, VASP relaxed 14 defect structures with PBEsol, and then, with r²SCAN, the best at each charge that the defect held. A relaxation stops, often at its first step in the second functional, once it is predicted to gain under 4 meV more in the first or 8 meV in the second, and that gain is counted. One that runs out of steps may have up to 50 meV left. The size correction (after Kumagai and Oba) uses a static permittivity of 6.0 to 12.7 by axis.", "The remaining notes are on the crystal's structure and ground state.", "The gap in r²SCAN is typically 20 to 30% too narrow, by our tests."], "caution": "Some of these results are doubtful; see the notes after them.", "values": {"host_band_gap_eV": 5.22, "stable_charges": [3, 1, 0, -1], "further_charges_may_be_stable": true, "transition_levels": [{"charges": "+3/+1", "above_valence_band_eV": 2.0, "below_conduction_band_eV": 3.23}, {"charges": "+1/0", "above_valence_band_eV": null, "below_conduction_band_eV": null}, {"charges": "0/-1", "above_valence_band_eV": 3.17, "below_conduction_band_eV": 2.06, "kind": "hole localised at the defect"}], "formation_energy_with_fermi_level_at_valence_band_top_eV": {"+3": -0.12, "+2": 2.27, "+1": 3.88, "0": 6.1, "-1": 9.27}, "formation_energy_with_fermi_level_in_mid_gap_eV": 6.1, "growth_for_these_energies": {"chemical_potentials_from_elements_at_0_K_eV": {"Si": -2.36, "N": -0.59}, "in_equilibrium_with": ["elemental C", "solid YN from the Materials Project", "solid Y₃Si₆N₁₁ from the Materials Project"]}, "unpaired_electrons": {"+3": 0, "+1": 0, "0": 1, "-1": 0}}, "structure": {"cell": {"a": 6.451, "c": 29.738}, "sites": [["Y", "12c", 0, 0, 0.1635], ["C", "18e", 0.2926, 0, 0.25], ["N", "36f", 0.0065, 0.4143, 0.9553]], "relaxed_in": "r²SCAN", "starting_structure": "a calculated one from the Materials Project"}, "ground_state": {"method": "r²SCAN", "program": "our DFT code", "energy_above_hull_meV_per_atom": 7, "magnetic_order": "none"}, "notes_on_the_results": {"notes": ["Aligned by the mean electrostatic potential, HSE06's valence-band top lies 0.50 eV below r²SCAN's, and its conduction-band bottom 0.30 eV above r²SCAN's, whose gap is 4.42 eV with the supercell's settings. Unless it is said below, a deep level stays put while those edges move, so its depth changes by that edge's shift.", "The level (+3/+1) takes more than one electron at once (negative U), and there the charge +2 lies 0.39 eV higher. The level (+1/0) isn't settled, since if the localised hole comes out too deep, it comes out too near the valence band. The crossing (+1/−1) doesn't depend on that, and lies 2.70 eV above the valence-band top. At the level (0/−1) the hole is localised on and around one Si (one with 1 C and 2 Y neighbours). Its energy is taken from the orbital that it empties, in the distorted cell with that orbital filled, since r²SCAN would spread it out, and moves with the valence-band top from r²SCAN to HSE06. In our tests holes that spread this far over their neighbours came out 0.2 to 0.3 eV too deep in a cell of the usual size.", "At a charge of −1, it has 1 C at 1.74 Å, where N had 1 C at 1.22 Å, and lies 1.6 Å off the site. At a charge of +1, it has 1 C at 1.80 Å and 1 N at 1.98 Å, where N had 1 C at 1.22 Å, and lies 1.6 Å off the site, and one N atom has moved 0.8 Å towards the defect's site. At a charge of +3, it has 3 N at 1.93 to 1.99 Å, where N had 1 C at 1.22 Å (of which 1 C is now 3.42 Å away), and lies 3.0 Å off the site, and 3 N atoms have moved 0.9 to 1.0 Å off their sites. At a charge of 0 the defect has the localised hole. 31% of its orbital is on one Si, with 16% on one N, 18% in all on two Y and 7% on one C nearby. The Si's bond to C, of 1.74 Å, lengthens by 0.02 Å, and its 2 bonds to Y, of 2.94 Å, lengthen by between 0.06 and 0.12 Å.", "By these energies the crystal can't form from N₂ at 1000 K and 1 bar (−1.03 eV for N), so the growth that needs the least of that gas is taken, whether or not it is the best.", "The following capture's numbers are only for information, and aren't settled, since the carrier is loosely trapped, and in GaN such a one's emission came out 0.8 eV too low. At a charge of 0 the defect can capture an electron from the conduction-band bottom, which frees 2.06 eV. The atoms then move, by 2.7 amu^½ Å in mass-weighted distance, and give 0.65 eV to phonons, so the emission peaks at 1.40 eV. Of that relaxation, 0.31 eV is the correction for the cell's size, mostly for the ions' polarisation beyond it. The motion and its forces are only those within the cell. By the forces that set off that motion, the phonons' mean energy is 79 meV, and so the Huang–Rhys factor is 8.2. That makes the band 0.54 eV wide at half its height in the cold, and 0.56 eV at 300 K. The two states' parabolas cross 0.76 eV up, which is the classical barrier to capture without light. Any error in HSE06's gap passes into these energies.", "By this method a hole also traps itself in the perfect crystal, by 0.54 eV, so no more than the rest of its depth binds it to the defect.", "These numbers aren't settled, and are only for information. Counted from the valence-band top, the runs put the level (+1/0) at 2.22 eV.", "With the Fermi level less than 0.04 eV above the valence-band top its energy is below zero, so it would form until it had pushed the Fermi level back. The supercell's shape and volume were held, and the strain around this Si reaches its images, so the formation energies may be too high or too low.", "The size correction reaches 1.8 eV, so the energy at a charge of +3 is less sure. No charge more positive than +3 was calculated, though it may reach one, so a level may be missing, and the formation energy too high. At a charge of +3 it has moved so far that it is really an interstitial beside a vacancy. Only the nearest neighbours are listed, so longer bonds may be left out. HSE06 often makes so wide a gap too narrow, by a few tenths of an eV or, in the widest, by over 2 eV, so levels may lie further from one edge or both than is given, and one just inside the true gap may be missed. The edges' error also passes into the formation energies of charged states, and of those with a shallow or localised carrier.", "The remaining notes are on the crystal's structure and ground state.", "The crystal lies 7 meV per atom above another structure of this formula, one built by analogy with a form of Tm₂C₃N₆, in space group C2/m."]}, "run_times": {"this_property": ["Our DFT code, r²SCAN single point (22 atoms, 36 k-points): 7 s on 4 vCPUs (AMD EPYC).", "Our DFT code, HSE06 single point with band energies (22 atoms, 25 k-points, bands at 4 k-points): 77 s on 16 vCPUs (AMD EPYC).", "Our DFT code, r²SCAN single point with band energies (22 atoms, 64 k-points, bands at 4 k-points): 10 s on 4 vCPUs (AMD EPYC).", "Our DFT code, r²SCAN DFPT Γ-point phonons, permittivity and Born charges with their ground state (22 atoms, 36 k-points, further k-points of its own for the field's response): 47 s on 16 vCPUs (Intel Xeon).", "pydefect, finite-size charge corrections, 19 runs: 2 to 4 s each on 4 vCPUs, summing to 45 s.", "Its runs, timed or not, include those on the perfect crystal, and any on an element, but not those behind its hull of competing phases."]}}